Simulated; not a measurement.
{"formula": "Sb2Se3", "space_group": "C2/m", "property": "point defect", "of": {"defect": "Sb vacancy", "site": ["Sb", "4i", 0.1142, 0, 0.4524]}, "method": {"name": "r²SCAN+rVV10 supercell at one k-point, searched from several starting structures in PBEsol, corrected for its size, and set against HSE06's band edges", "program": "VASP 6.6.1, with our DFT code for the band edges and the permittivity, and pydefect 0.10.1 for the correction", "known_error": "This sort of defect wasn't checked systematically, but donors' levels deeper than 0.1 eV were 0.4 eV from measured ones on average, and anion vacancies' 0.6 eV; formation energies were 0.5 eV off for Schottky and Frenkel pairs, nearly all in halides, and a like calculation of neutral oxygen vacancies was 0.8 eV off."}, "notes": ["Charges from +1 to −3 were calculated, in a supercell of 50 atoms whose images lie 9.9 Å apart. There, at one mean-value k-point, away from Γ, VASP relaxed 31 defect structures with PBEsol, and then, with r²SCAN+rVV10, the best at each charge that the defect held. A relaxation stops, often at its first step in the second functional, once it is predicted to gain under 4 meV more in the first or 8 meV in the second, and that gain is counted. One that runs out of steps may have up to 50 meV left. The size correction (after Kumagai and Oba) uses a static permittivity of 19 to 121 by axis. Of two sites it is on the one that is lowest at a charge of −3, by 0.28 eV in PBEsol. Its other charges were started only there, and on another site its levels may differ.", "At a charge of −1 or above, the vacancy's holes can bond the anions around it in many ways. So further starting structures brought those anions together, or moved one towards the empty site. The most promising new structures, if any, were also relaxed in r²SCAN+rVV10, and count where it finds them clearly lower. A still lower one isn't ruled out.", "Only the nearest neighbours are listed, so longer bonds may be left out.", "The remaining notes are on the crystal's structure and ground state.", "Without spin–orbit coupling, a narrow gap in r²SCAN+rVV10 of a compound of Sb, Te, Hg or Tl can be too wide as well as too narrow."], "caution": "The crystal's structure or ground state is in some doubt; see the notes after the results.", "values": {"host_band_gap_eV": 0.83, "stable_charges": [1, -3], "transition_levels": [{"charges": "+1/-3", "above_valence_band_eV": 0.2, "below_conduction_band_eV": 0.63}], "formation_energy_with_fermi_level_at_valence_band_top_eV": {"+1": 0.66, "-1": 1.26, "-3": 1.45}, "formation_energy_with_fermi_level_in_mid_gap_eV": 0.2, "growth_for_these_energies": {"favours_the_defect": "most", "chemical_potentials_from_elements_at_0_K_eV": {"Sb": -0.55}, "in_equilibrium_with": ["solid SbSe₂ (structure by analogy)"]}, "opposite_growth": {"chemical_potentials_from_elements_at_0_K_eV": {"Sb": 0.0}, "in_equilibrium_with": ["elemental Sb"], "adds_to_formation_energy_eV": 0.55}}, "structure": {"cell": {"a": 14.096, "b": 4, "c": 9.913, "beta": 96.68}, "sites": [["Sb", "4i", 0.1142, 0, 0.4524], ["Sb", "4i", 0.3044, 0, 0.8632], ["Se", "4i", 0.1245, 0, 0.9616], ["Se", "4i", 0.2761, 0, 0.3452], ["Se", "4i", 0.4689, 0, 0.7088]], "relaxed_in": "r²SCAN+rVV10", "starting_structure": "a guess, made by putting other elements into another crystal's structure, and relaxing or resizing it with learned potentials"}, "ground_state": {"method": "r²SCAN+rVV10", "program": "our DFT code", "energy_above_hull_meV_per_atom": 16, "magnetic_order": "none"}, "notes_on_the_results": {"notes": ["Aligned by the mean electrostatic potential, HSE06's valence-band top lies 0.13 eV below r²SCAN+rVV10's, and its conduction-band bottom 0.11 eV above r²SCAN+rVV10's, whose gap is 0.59 eV with the supercell's settings. These values leave out spin–orbit coupling, which narrows the ground state's gap by 0.07 eV. Unless it is said below, a deep level stays put while those edges move, so its depth changes by that edge's shift.", "The level (+1/−3) takes more than one electron at once (negative U), and there the charge 0 lies 0.40 eV higher by a hydrogen-like estimate, −1 lies 0.21 eV higher and −2 lies 0.18 eV higher by a hydrogen-like estimate.", "At a charge of −3, its 5 nearest Se (at first 2.63 to 3.11 Å away) move by up to 0.2 Å outwards and 0.5 Å inwards. At a charge of +1, one Se atom nearby moves 2.5 Å, into the empty site, and then has 2 Se at 2.39 Å.", "At a charge of −1 it or the atoms near it can rearrange, but the best such structure that was found misses being stable by 0.21 eV where it comes nearest: one Se atom nearby moves 1.2 Å towards the site, and then has 1 Se at 2.37 Å and 1 Sb at 2.81 Å, while one other Se atom moves 0.8 Å towards the site.", "With the Fermi level less than 0.35 eV below the conduction-band bottom its energy is below zero, so it would form until it had pushed the Fermi level back.", "The remaining notes are on the crystal's structure and ground state.", "The crystal lies 16 meV per atom above another structure of this formula, a measured one (COD 1537807) in space group Pnma, whose strongest bonds, judged by their lengths, form chains."]}, "run_times": {"this_property": ["Our DFT code, r²SCAN single point, 2 runs (10 atoms): 9 s (40 k-points) and 14 s (144 k-points) on 4 vCPUs (AMD EPYC).", "Our DFT code, r²SCAN single point with band energies (10 atoms, 96 k-points, bands at 141 k-points): 16 s on 16 vCPUs (AMD EPYC).", "Our DFT code, r²SCAN single point with band energies, 4 runs (10 atoms): from 12 s (96 k-points, bands at 10 k-points) to 18 s (96 k-points, bands at 39 k-points) on 4 vCPUs (AMD EPYC), summing to 61 s.", "Our DFT code, HSE06 single point with band energies (10 atoms, 60 k-points, bands at 7 k-points): 3.3 min on 16 vCPUs (AMD EPYC).", "Our DFT code, r²SCAN DFPT Γ-point phonons, permittivity and Born charges with their ground state (10 atoms, 144 k-points, further k-points of its own for the field's response): 2.8 min on 16 vCPUs (AMD EPYC).", "pydefect, finite-size charge corrections, 33 runs: 2 to 4 s each on 4 vCPUs, summing to 94 s.", "Its runs, timed or not, include those on the perfect crystal, and any on an element, but not those behind its hull of competing phases."]}}